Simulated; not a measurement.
{"formula": "Sc6PSe3S2", "space_group": "C2/m", "property": "relaxed structure and formation energy", "method": {"name": "r²SCAN", "program": "dft", "known_error": "On compounds other than oxides and halides in our tests, it missed measured formation enthalpies by 0.06 eV per atom and volumes by 1.6% on average. Its competing phases and elements may have used any of our builds. Put on one zero, their energies agreed within 0.13 meV per atom in nine of ten, but about one magnetic run in fifty ended in another state."}, "notes": ["A learned potential took the relaxation's first steps, and DFT finished it. No distortion of lower symmetry was looked for, except any that an order of spins or orbitals brings, so the crystal may be unstable against one.", "The hull is built from a list of measured and predicted phases of these elements, in the same method. Most of those were relaxed by a learned potential and then loosely by DFT, which in a few left the potential's cell as it was.", "In our tests the cohesive energies of 22 transition metals missed by 0.4 eV per atom on average, and a compound carries its elements' errors in proportion.", "The states at the Fermi level are averaged over about 0.1 eV.", "A label such as Sc1 counts that element's sites, in the structure's order.", "The formation energy is relative to hcp Sc (ferromagnetic in r²SCAN, unlike the real metal; the moments lower that metal by about 40 meV per Sc atom), black P (measured enthalpies usually start from red P or else from white P, which lies higher), trigonal Se and orthorhombic S₈.", "Our list of phases has no other structure of this formula, so none was compared."], "values": {"formation_energy_eV_per_atom": -1.945, "energy_above_hull_meV_per_atom": 20, "cohesive_energy_eV_per_atom": 5.37, "band_gap_eV": 0.0, "states_at_fermi_level_per_eV_per_atom": 0.44, "unenhanced_sommerfeld_coefficient_mJ_per_K2_per_mol_of_atoms": 1.04, "density_g_per_cm3": 4.32, "volume_Å3_per_atom": 19.26, "magnetic_order": "none", "dimensions_of_bonding": 3, "is_polar": false, "nearest_neighbours_Å": {"Sc–P": 2.53, "Sc–S": 2.61, "Sc–Se": 2.76}, "neighbours": {"Sc1": "1 P at 2.53 Å, 2 S at 2.61 Å, 3 Se (2 at 2.78 and 1 at 2.83 Å) and 5 Sc (2 at 3.50, 1 at 3.61 and 2 at 3.67 Å) [ScPS₂Se₃ octahedron, angles 85 to 94°]", "Sc2": "1 P at 2.54 Å, 2 S at 2.61 Å, 3 Se (2 at 2.76 and 1 at 2.82 Å) and 5 Sc (2 at 3.50, 1 at 3.61 and 2 at 3.67 Å) [ScPS₂Se₃ octahedron, angles 84 to 94°]", "P": "6 Sc (2 at 2.53 and 4 at 2.54 Å)", "Se1": "6 Sc (4 at 2.76 and 2 at 2.83 Å)", "Se2": "6 Sc (2 at 2.76, 2 at 2.78 and 2 at 2.82 Å)", "S": "6 Sc at 2.61 Å"}, "lowest_mixture_of_other_formulas": [{"formula": "Sc2SeS", "space_group": "P6_3/mmc", "share_of_atoms": 0.667, "formation_energy_eV_per_atom": -2.017, "structure_is_by_analogy": true}, {"formula": "Sc2PSe", "space_group": "P6_3/mmc", "share_of_atoms": 0.333, "formation_energy_eV_per_atom": -1.861, "structure_is_by_analogy": true}], "energy_above_that_mixture_meV_per_atom": 20}, "structure": {"cell": {"a": 6.529, "b": 11.314, "c": 6.623, "beta": 109.14}, "sites": [["Sc", "4i", 0.25, 0, 0.7773], ["Sc", "8j", 0.2361, 0.1622, 0.2229], ["P", "2a", 0, 0, 0], ["Se", "2d", 0, 0.5, 0.5], ["Se", "4h", 0, 0.1685, 0.5], ["S", "4g", 0, 0.3336, 0]], "relaxed_in": "r²SCAN", "before_relaxation": {"source": "a calculated one from the Alexandria database", "space_group": "C2/m", "cell": {"a": 6.536, "b": 11.328, "c": 6.643, "beta": 109.12}, "sites": [["Sc", "4i", 0.2523, 0, 0.7776], ["Sc", "8j", 0.2373, 0.1633, 0.2226], ["P", "2a", 0, 0, 0], ["Se", "2d", 0, 0.5, 0.5], ["Se", "4h", 0, 0.168, 0.5], ["S", "4g", 0, 0.3335, 0]]}}, "notes_on_the_results": {"notes": ["Through its 1 P, 3 Se and 2 S, each Sc shares edges with 12 Sc, and corners with 6 Sc (Sc–P/S/Se–Sc 177 to 180°).", "No lower state came from starting with parallel spins."]}, "run_times": {"relaxation_and_ground_state": ["The learned potential PET-MAD, first guess at the structure, which DFT may not use (12 atoms): 14 s on 4 vCPUs (AMD EPYC).", "r²SCAN single point, 2 runs (12 atoms): 14 s (160 k-points, light settings) and 17 s (36 k-points, spin-polarised) on 4 vCPUs (AMD EPYC).", "r²SCAN single point, 3 runs (12 atoms): from 10 s (160 k-points, spin-polarised, light settings) to 14 s (448 k-points) on 16 vCPUs (AMD EPYC), summing to 36 s.", "r²SCAN relaxation (12 atoms, 192 k-points, 5 steps): 15 s on 16 vCPUs (AMD EPYC).", "r²SCAN single point with band energies (12 atoms, 200 k-points, bands at 282 k-points): 10 s on 16 vCPUs (AMD EPYC).", "Together these used 19 vCPU-minutes."]}}